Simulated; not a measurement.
{"formula": "Ag2CuFeO4", "space_group": "P2/m", "property": "electronic permittivity and Born charges", "method": {"name": "HSE06 perturbation theory, with the ions held, on the structure from r²SCAN+U (U = 2.5 eV on Fe), in its magnetic order and averaged over that order's domains", "program": "dft", "known_error": "In our tests of HSE06 on 15 magnetic insulators, beside four in which it gave no value or didn't finish, the electronic permittivity was typically 6% from the measured one, and no crystal's mean error was much over 10%, except in two compounds of Eu, whose values were 20 and 51% too high."}, "notes": ["The indices and the reflectance, at normal incidence, hold well below the gap and above the vibrations, and the polarisability is by Clausius and Mossotti's relation. A single permittivity is a mean over directions, and the single index and the reflectance follow from the mean electronic permittivity. The principal indices are listed lowest first, and the birefringence is their spread.", "Tensors have x along a and y in the plane of a and b, and a Born tensor is that of the atom at its site's listed position, with a row for each direction of the field. An element's sites are numbered in the structure's order.", "The structure's stability wasn't tested in HSE06.", "The remaining notes are on the crystal's structure and ground state.", "r²SCAN binds monovalent Cu in oxides too weakly against divalent Cu and the metal, by about 0.1 eV for each Cu atom in our test against measurement. So it makes Cu₂O unstable against CuO and Cu, though the real one is stable.", "r²SCAN+U can choose the wrong magnetic order, or give one to a crystal that really has none."], "caution": "Some of these results are doubtful; see the notes after them.", "structure": {"cell": {"a": 5.185, "b": 3.009, "c": 6.427, "beta": 105.42}, "sites": [["Ag", "1a", 0, 0, 0], ["Ag", "1e", 0.5, 0.5, 0], ["Cu", "1f", 0, 0.5, 0.5], ["Fe", "1g", 0.5, 0, 0.5], ["O", "2m", 0.1076, 0, 0.335], ["O", "2n", 0.3858, 0.5, 0.6654]], "relaxed_in": "r²SCAN+U (U = 2.5 eV on Fe)", "starting_structure": "a calculated one, made by putting other elements into a structure from the Materials Project or the Crystallography Open Database and relaxing it with the learned potential PET-OMat"}, "values": {"electronic_permittivity": 8.41, "refractive_index": 2.9, "principal_refractive_indices": [2.673, 2.969, 3.044], "birefringence": 0.371, "reflectance_below_the_gap": 0.237, "electronic_polarisability_Å3_per_formula_unit": 16.4, "electronic_permittivity_tensor": [[8.82, 0, -0.06], [0, 9.27, 0], [-0.06, 0, 7.15]], "born_charges_e": [{"site": "Ag1", "mean": 1.1, "tensor": [[0.7, 0, -0.16], [0, 0.62, 0], [-0.13, 0, 1.98]]}, {"site": "Ag2", "mean": 1.1, "tensor": [[0.65, 0, 0.2], [0, 0.68, 0], [0.14, 0, 1.97]]}, {"site": "Cu", "mean": 2.52, "tensor": [[2.8, 0, 0.25], [0, 3.77, 0], [0.12, 0, 1.0]]}, {"site": "Fe", "mean": 3.77, "tensor": [[5.28, 0, -0.55], [0, 4.08, 0], [-0.34, 0, 1.95]]}, {"site": "O1", "mean": -2.04, "tensor": [[-2.1, 0, 0.09], [0, -2.42, 0], [0.16, 0, -1.59]]}, {"site": "O2", "mean": -2.21, "tensor": [[-2.61, 0, 0.04], [0, -2.15, 0], [-0.05, 0, -1.86]]}]}, "ground_state": {"method": "r²SCAN+U", "program": "dft", "energy_above_hull_meV_per_atom": 8, "magnetic_order": "antiferromagnetic"}, "notes_on_the_results": {"notes": ["Where the gap without exact exchange is narrow or closed, as it is here, HSE06's electronic permittivity can be far off.", "The remaining notes are on the crystal's structure and ground state.", "In its magnetic order, a distortion shifts atoms by up to 0.01 Å, which is averaged out in the structure that is given.", "The crystal has moments on Cu, which has no U, and in our tests on such compounds the gap in r²SCAN+U was typically a third of HSE06's."]}, "run_times": {"this_property": ["HSE06 single point, with its SCF unconverged (32 atoms, 24 k-points, spin-polarised): 5.4 min on 16 vCPUs (AMD EPYC).", "HSE06 single point (32 atoms, 24 k-points, spin-polarised): 31 min on 16 vCPUs (AMD EPYC).", "HSE06 DFPT permittivity and Born charges with their ground state (32 atoms, 24 k-points, further k-points of its own for the field's response, spin-polarised): 38 min on 32 vCPUs (AMD EPYC).", "Together these used 30 vCPU-hours."]}}